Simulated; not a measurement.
{"formula": "RbAgZrTe3", "space_group": "P2_1/m", "property": "Bader charges", "method": {"name": "r²SCAN+rVV10, with Bader's analysis of the density", "program": "our DFT code", "known_error": "In our tests on over 100 crystals, our DFT code's and VASP's mean charges of an element differed by 0.01 e in the median, and by about 0.3 e at most, in perchlorates, where our DFT code's match a calculation with all the electrons."}, "notes": ["Sites are numbered by element in the order of the structure's list, and are given only where an element's atoms differ by 0.05 e or more.", "A Bader charge is not an oxidation state: in a salt it's usually smaller, and in an alloy it also counts how the atoms share the space.", "Our own script averages the atoms' charges, and gives any maximum of the density on a bond between two like atoms of a non-metal or metalloid to those atoms.", "The values leave out spin–orbit coupling.", "The remaining notes are on the crystal's structure and ground state.", "The ground state's two gaps alone don't show whether spin–orbit coupling has inverted the bands.", "r²SCAN+rVV10 puts Cu's and Ag's filled d levels too high, so such a compound's gap is typically 0.6 to 1.1 eV too narrow, and can close.", "With spin–orbit coupling a gap in r²SCAN+rVV10 is usually too narrow, unless the bands are inverted, so it needn't be nearer the real one than the gap without."], "structure": {"cell": {"a": 8.987, "b": 4.237, "c": 10.872, "beta": 111.55}, "sites": [["Rb", "2e", 0.2422, 0.25, 0.2121], ["Ag", "2e", 0.4255, 0.25, 0.8992], ["Zr", "2e", 0.8025, 0.25, 0.3338], ["Te", "2e", 0.4074, 0.25, 0.6381], ["Te", "2e", 0.7638, 0.25, 0.0625], ["Te", "2e", 0.9539, 0.25, 0.6279]], "relaxed_in": "r²SCAN+rVV10", "starting_structure": "a calculated one, made by putting other elements into a structure from the Materials Project or the Crystallography Open Database and relaxing it with the learned potential PET-OMat"}, "values": {"mean_charges_e": {"Rb": 0.79, "Ag": 0.04, "Zr": 1.82, "Te": -0.88}, "charges_of_unlike_sites_e": {"Te1": -0.89, "Te2": -0.73, "Te3": -1.02}, "mean_basin_volumes_Å3": {"Rb": 28.6, "Ag": 21.4, "Zr": 15.2, "Te": 42.4}}, "ground_state": {"method": "r²SCAN+rVV10", "program": "our DFT code", "energy_above_hull_meV_per_atom": 0, "magnetic_order": "none"}, "run_times": {"this_property": ["Our DFT code, r²SCAN+rVV10 single point with Bader charges (12 atoms, 120 k-points): 20 s on 16 vCPUs (Intel Xeon)."]}}